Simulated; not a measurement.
{"formula": "Al2SbAs", "space_group": "P-4m2", "property": "a dopant's or impurity's charge states, levels and formation energy", "of": {"defect": "Sn on Sb's site"}, "series": ["Guests on Sb's site in Al2SbAs (P-4m2)", "Sn on Sb's site in different crystals"], "results": {"r²SCAN+rVV10": {"method": {"name": "r²SCAN+rVV10 supercell at one k-point, searched from several starting structures in PBEsol, corrected for its size, and set against HSE06's band edges", "program": "VASP 6.6.1 for the supercells and the alignment of the band edges, and our DFT code for the host's permittivities, gap in HSE06 and competing phases, with our own scripts for the search, the relaxations and the size correction", "known_error": "As it's run here, 23 levels of single acceptors were 0.20 eV from measured ones on average, or 48% of their mean depth, and mostly too deep. It gave no value for 1 more, which may be the harder ones. The tests of the method as it's run here weren't blind: the calculation, and our rules for which values count, were refined after results on those cases had been seen, though nothing was fitted to them. With earlier builds and no larger supercell, a blind test missed our pass mark on 15 acceptors, whose depths were 0.20 eV from measured ones on average (75% of the mean depth), and mostly too large. Formation energies were checked only for 8 interstitial 3d metals in Si, and were 0.43 eV (16%) from measured ones on average, and mostly too low.", "formation_energies": "They are VASP's, all raised by 0.04 eV, which is our DFT code's difference from it on single points at a charge of −1, each with its own elements. That is because VASP's PAW files here are lighter."}, "values": {"host_band_gap_in_HSE06_eV": 1.33, "stable_charges": [1, 0, -1], "transition_levels": [{"charges": "+1/0", "above_valence_band_eV": 0.12, "below_conduction_band_eV": 1.21}, {"charges": "0/-1", "above_valence_band_eV": 0.63, "below_conduction_band_eV": 0.71}], "formation_energy_with_fermi_level_at_valence_band_top_eV": {"+3": 1.72, "+2": 1.16, "+1": 0.92, "0": 1.04, "-1": 1.67}, "formation_energy_with_fermi_level_in_mid_gap_eV": 1.01, "growth_for_these_energies": {"favours_the_defect": "most", "chemical_potentials_from_elements_at_0_K_eV": {"Sn": 0.0, "Sb": -0.48}, "in_equilibrium_with": ["the phases into which the crystal would decompose, in its place", "elemental Al", "elemental Sn", "solid AlSb from the Materials Project"]}, "unpaired_electrons": {"+1": null, "0": 1, "-1": 0}, "capture_of_a_carrier": {"charge_before": 0, "captures": "electron", "zero_phonon_line_eV": 0.7, "relaxation_energy_eV": 0.24, "mean_phonon_energy_meV": 36, "huang_rhys_factor": 6.7, "classical_barrier_to_nonradiative_capture_eV": 0.22, "emission_peak_if_radiative_eV": 0.46, "emission_width_at_300_K_eV": 0.28}}, "bader_charges": {"method": "Bader's partition of r²SCAN+rVV10's density in our DFT code, on VASP's structures and spins, in units of e. They are usually much smaller than formal charges.", "by_the_cell's_charge": {"+1": {"guest": -1.32, "atom_that_it_replaces": -1.91, "nearest_neighbours": [{"element": "Al", "count": 4, "mean_charge": 1.85, "in_the_perfect_crystal": 1.99}]}, "0": {"guest": -1.69, "atom_that_it_replaces": -1.91, "nearest_neighbours": [{"element": "Al", "count": 4, "mean_charge": 1.88, "in_the_perfect_crystal": 1.99}]}, "−1": {"guest": -2.06, "atom_that_it_replaces": -1.91, "nearest_neighbours": [{"element": "Al", "count": 4, "mean_charge": 1.9, "in_the_perfect_crystal": 1.99}]}}}, "second_code": {"method": "Our DFT code repeated the stable states in r²SCAN+rVV10 as single points on VASP's structures and spins, with its own PAW files and its own energies of the elements. It then searched each for a lower electronic state, with the spin free and the atoms held. The structures, the band edges, any change in a larger supercell and any hydrogen-like estimate are taken from the first calculation, so those aren't checked.", "levels_above_valence_band": {"(+1/0)": {"VASP_eV": 0.12, "dft_eV": 0.13, "difference_as_percent_of_the_gap": 0.7}, "(0/−1)": {"VASP_eV": 0.63, "dft_eV": 0.63, "difference_as_percent_of_the_gap": 0.5}}, "formation_energy_from_the_elements_in_mid_gap": {"VASP_eV": 1.44, "dft_eV": 1.49, "difference_as_percent": 3.0}, "search_by_charge": {"+1": "It found no state more than 0.05 eV lower.", "0": "It found no state more than 0.05 eV lower.", "−1": "It found no state more than 0.05 eV lower."}}, "g0w0": {"method": "Our DFT code ran G₀W₀ from r²SCAN, without spin–orbit coupling, on the host's own cell, with a k-mesh of 4×4×3, and on the defect's closed shells, with the supercell's 48 sites and one k-point. A closed shell's quasiparticle gives the level with the atoms held, and our own code corrects that for the cell's size, taking its charge as a point. VASP's energy of the relaxation that follows is added where an electron leaves, and subtracted where one arrives. A level that takes several electrons at once is the mean of its steps. These levels weren't converged in the cell's size or checked against measurements, and a d or f level can depend strongly on the functional from which G₀W₀ starts.", "host's_gap_eV": 1.6, "levels": {"(+1/0)": {"r²SCAN+rVV10's_level_as_percent_of_HSE06's_gap": 9, "G₀W₀'s_level_above_its_valence_band_eV": 0.19, "as_percent_of_its_gap": 12, "steps": [{"from_charge": 1, "to_charge": 0, "G₀W₀'s_level_with_the_atoms_held_eV": 0.44, "r²SCAN+rVV10's_relaxation_energy_eV": 0.25}]}, "(0/−1)": {"r²SCAN+rVV10's_level_as_percent_of_HSE06's_gap": 47, "G₀W₀'s_level_above_its_valence_band_eV": 0.65, "as_percent_of_its_gap": 41, "steps": [{"from_charge": -1, "to_charge": 0, "G₀W₀'s_level_with_the_atoms_held_eV": 0.46, "r²SCAN+rVV10's_relaxation_energy_eV": 0.18}]}}}}, "HSE06": {"method": {"name": "HSE06 supercell at one k-point, with the atoms relaxed from where r²SCAN+rVV10 left them after a search in PBEsol, and corrected for its size", "program": "Our DFT code, after the semilocal runs in VASP 6.6.1, with our own scripts for the search, the relaxations and the size correction", "known_error": "As it's run here, 22 levels of single acceptors were 0.12 eV from measured ones on average, or 29% of their mean depth. It gave no value for 2 more, which may be the harder ones. The tests of the method as it's run here weren't blind: the calculation, and our rules for which values count, were refined after results on those cases had been seen, though nothing was fitted to them."}, "values": {"host_band_gap_eV": 1.34, "stable_charges": [1, 0, -1], "transition_levels": [{"charges": "+1/0", "above_valence_band_eV": 0.08, "below_conduction_band_eV": 1.27}, {"charges": "0/-1", "above_valence_band_eV": 0.53, "below_conduction_band_eV": 0.82}], "capture_of_a_carrier": {"charge_before": 0, "captures": "electron", "zero_phonon_line_eV": 0.82, "relaxation_energy_eV": 0.26, "mean_phonon_energy_meV": 35, "huang_rhys_factor": 7.6, "classical_barrier_to_nonradiative_capture_eV": 0.29, "emission_peak_if_radiative_eV": 0.55, "emission_width_at_300_K_eV": 0.29}}}, "DD-RSH-CAM": {"method": {"name": "DD-RSH-CAM supercell at one k-point, with the atoms relaxed from where r²SCAN+rVV10 left them after a search in PBEsol, and corrected for its size", "program": "Our DFT code, after the semilocal runs in VASP 6.6.1, with our own scripts for the search, the relaxations and the size correction", "known_error": "As it's run here, 20 levels of single acceptors were 0.53 eV from measured ones on average, or 122% of their mean depth, and mostly too deep. We count that as a miss. It gave no value for 4 more, which may be the harder ones. The tests of the method as it's run here weren't blind: the calculation, and our rules for which values count, were refined after results on those cases had been seen, though nothing was fitted to them."}, "values": {"host_band_gap_eV": 1.42, "stable_charges": [1, 0, -1], "transition_levels": [{"charges": "+1/0", "above_valence_band_eV": 0.15, "below_conduction_band_eV": 1.28}, {"charges": "0/-1", "above_valence_band_eV": 0.59, "below_conduction_band_eV": 0.83}], "capture_of_a_carrier": {"charge_before": 0, "captures": "electron", "zero_phonon_line_eV": 0.83, "relaxation_energy_eV": 0.26, "mean_phonon_energy_meV": 35, "huang_rhys_factor": 7.4, "classical_barrier_to_nonradiative_capture_eV": 0.32, "emission_peak_if_radiative_eV": 0.57, "emission_width_at_300_K_eV": 0.29}}}}, "agreement": "The functionals r²SCAN+rVV10, HSE06 and DD-RSH-CAM agree that this defect can turn positive (a donor level) or negative (an acceptor level), and that it is stable at a charge of +1, 0 and −1. A level counts here however deep it is, and needn't dope the crystal. Of the levels that can be compared, (0/−1) differs most: r²SCAN+rVV10, HSE06 and DD-RSH-CAM put it 47%, 40% and 42% of the way up their gaps, and differ by 7% of the gap. These results aren't independent: the hybrids start from r²SCAN+rVV10's structures and spins, or from each other's, and try no other charge, and r²SCAN+rVV10 takes HSE06's band edges.", "formation_energy_from_the_elements_in_mid_gap": {"about": "The guest comes from its element at 0 K, and any atom that it replaces returns to its own, so no compound limits their chemical potentials. The Fermi level is in the middle of HSE06's gap, and each method has its own lowest charge there. The elements have r²SCAN's structures and magnetic orders in each method, but for weak moments and moves worth under 0.05 eV, and any change that r²SCAN found in a larger supercell is added in each. Unless it's noted otherwise, the r²SCAN and rev-vdW-DF2 values are VASP's, shifted by our DFT code's difference from it on single points in r²SCAN. The HSE06 value comes from the same code and supercells as its levels, with no dispersion forces. The rev-vdW-DF2 value comes from single points in VASP on r²SCAN's structures and spins, at each charge within 0.5 eV of the lowest in r²SCAN. HSE06's and rev-vdW-DF2's formation energies haven't been checked against measurements.", "r²SCAN+rVV10": {"program": "VASP, shifted towards our DFT code", "charge": -1, "energy_eV": 1.49}, "HSE06": {"program": "our DFT code", "charge": -1, "energy_eV": 1.5, "by_charge_with_fermi_level_at_valence_band_top_eV": {"+1": 1.57, "0": 1.65, "−1": 2.17}}, "rev-vdW-DF2": {"program": "VASP, shifted towards our DFT code", "charge": -1, "energy_eV": 1.27}, "agreement": {"on_the_sign": "they agree", "spread_eV": 0.23, "spread_as_percent_of_the_mean_size": 16}}, "explaining_quantities": {"about": "These are for the first supercell, and the charges that came out stable, except those whose energy is only an estimate. Each functional relaxes from the last one's structure, and stops once it's predicted to gain under 8 meV more (16 in r²SCAN, after its first step), so distances may be a few hundredths of an Å off its own minimum, or still the last one's. One k-point can split bonds that should be equal, by as much as 6% for a soft centre in a narrow gap, and so a splitting of that size doesn't show a real distortion. A guest's move off its site may be false too. Orbitals are Kohn–Sham ones at the supercell's one k-point, which misses the band edges, and count from that functional's own valence-band top with no correction for the cell's charge, so they aren't transition levels. The nearest atoms needn't all be bonded.", "host_band_edges_on_r²SCAN+rVV10's_structure_with_the_mean_potentials_aligned": {"r²SCAN+rVV10": {"valence_band_top_eV": 0.0, "conduction_band_bottom_eV": 1.02}, "HSE06": {"valence_band_top_eV": -0.25, "conduction_band_bottom_eV": 1.08}}, "host_static_permittivity_in_r²SCAN_principal_values": [11.1, 11.1, 11.2], "r²SCAN+rVV10": {"moments_and_shares": "within VASP's atomic spheres", "nearest_atoms_of_the_replaced_atom_Å": {"Al": [2.63, 2.63, 2.63, 2.63]}, "by_charge": {"+1": {"is_settled": false, "no_atom_moved_in_this_functional": true, "nearest_atoms_Å": {"Al": [2.61, 2.62, 2.79, 2.8]}, "guest_off_its_site_Å": 0.2, "largest_move_of_a_host_atom_Å": 0.25, "the_cell's_moment_μB": 0, "highest_filled_orbital": {"eV": -0.25, "percent_on_the_guest": 27}, "lowest_empty_orbital": {"eV": 0.19, "percent_on_the_guest": 36}}, "0": {"no_atom_moved_in_this_functional": true, "nearest_atoms_Å": {"Al": [2.6, 2.6, 2.68, 2.68]}, "guest_off_its_site_Å": 0.08, "largest_move_of_a_host_atom_Å": 0.11, "the_cell's_moment_μB": 1, "moment_on_the_guest_μB": 0.19, "highest_filled_orbital": {"eV": -0.12, "percent_on_the_guest": 28}, "lowest_empty_orbital": {"eV": 0.39, "percent_on_the_guest": 37}}, "-1": {"no_atom_moved_in_this_functional": true, "nearest_atoms_Å": {"Al": [2.58, 2.58, 2.59, 2.59]}, "guest_off_its_site_Å": 0.01, "largest_move_of_a_host_atom_Å": 0.05, "the_cell's_moment_μB": 0, "highest_filled_orbital": {"eV": 0.16, "percent_on_the_guest": 34}, "lowest_empty_orbital": {"eV": 1.53, "percent_on_the_guest": 1}}}}, "HSE06": {"moments_and_shares": "Hirshfeld's and Voronoi's, in our DFT code", "nearest_atoms_of_the_replaced_atom_Å": {"Al": [2.62, 2.62, 2.63, 2.63]}, "by_charge": {"+1": {"nearest_atoms_Å": {"Al": [2.62, 2.62, 2.82, 2.83]}, "guest_off_its_site_Å": 0.22, "largest_move_of_a_host_atom_Å": 0.26, "the_cell's_moment_μB": 0, "highest_filled_orbital": {"eV": -0.28, "percent_on_the_guest": 17}, "lowest_empty_orbital": {"eV": 0.58, "percent_on_the_guest": 25}}, "0": {"nearest_atoms_Å": {"Al": [2.6, 2.6, 2.69, 2.69]}, "guest_off_its_site_Å": 0.1, "largest_move_of_a_host_atom_Å": 0.13, "the_cell's_moment_μB": 1, "moment_on_the_guest_μB": 0.3, "highest_filled_orbital": {"eV": -0.11, "percent_on_the_guest": 19}, "lowest_empty_orbital": {"eV": 0.72, "percent_on_the_guest": 25}}, "-1": {"no_atom_moved_in_this_functional": true, "nearest_atoms_Å": {"Al": [2.58, 2.58, 2.58, 2.58]}, "guest_off_its_site_Å": 0.01, "largest_move_of_a_host_atom_Å": 0.05, "the_cell's_moment_μB": 0, "highest_filled_orbital": {"eV": 0.11, "percent_on_the_guest": 22}, "lowest_empty_orbital": {"eV": 1.88, "percent_on_the_guest": 1}}}}, "DD-RSH-CAM": {"moments_and_shares": "Hirshfeld's and Voronoi's, in our DFT code", "nearest_atoms_of_the_replaced_atom_Å": {"Al": [2.62, 2.62, 2.63, 2.63]}, "by_charge": {"+1": {"nearest_atoms_Å": {"Al": [2.62, 2.63, 2.82, 2.83]}, "guest_off_its_site_Å": 0.22, "largest_move_of_a_host_atom_Å": 0.26, "the_cell's_moment_μB": 0, "highest_filled_orbital": {"eV": -0.27, "percent_on_the_guest": 18}, "lowest_empty_orbital": {"eV": 0.69, "percent_on_the_guest": 25}}, "0": {"nearest_atoms_Å": {"Al": [2.61, 2.61, 2.69, 2.69]}, "guest_off_its_site_Å": 0.09, "largest_move_of_a_host_atom_Å": 0.13, "the_cell's_moment_μB": 1, "moment_on_the_guest_μB": 0.3, "highest_filled_orbital": {"eV": -0.09, "percent_on_the_guest": 20}, "lowest_empty_orbital": {"eV": 0.82, "percent_on_the_guest": 25}}, "-1": {"no_atom_moved_in_this_functional": true, "nearest_atoms_Å": {"Al": [2.58, 2.58, 2.58, 2.58]}, "guest_off_its_site_Å": 0.01, "largest_move_of_a_host_atom_Å": 0.05, "the_cell's_moment_μB": 0, "highest_filled_orbital": {"eV": 0.12, "percent_on_the_guest": 21}, "lowest_empty_orbital": {"eV": 1.94, "percent_on_the_guest": 1}}}}}, "structure": {"host": {"relaxed_in": "r²SCAN+rVV10", "relaxed_by": "our DFT code", "cell": {"a": 4.179, "c": 5.918}, "sites": [["Al", "2g", 0, 0.5, 0.2691], ["Sb", "1a", 0, 0, 0], ["As", "1c", 0.5, 0.5, 0.5]], "starting_structure": "an ordered model of a disordered alloy, made by putting other elements into a structure from the Materials Project or the Crystallography Open Database and relaxing it with the learned potential PET-OMat"}, "defect_in_r²SCAN+rVV10": {"supercell_vectors_Å": [[-4.179, -8.358, -5.918], [4.179, -8.358, 5.918], [-8.358, 4.179, 5.918]], "the_16_nearest_atoms_from_the_guest_by_charge_Å": {"+1, not settled": [["Al", 2.17, -0.01, -1.46], ["Al", -2.16, -0.02, -1.48], ["Al", 0.02, 1.95, 2.0], ["Al", 0.0, -1.96, 2.0], ["Sb", 0.0, 3.97, 0.17], ["Sb", 0.01, -3.98, 0.18], ["As", 2.12, 2.08, -2.81], ["As", -2.11, 2.09, -2.81], ["As", 2.12, -2.09, -2.81], ["As", -2.1, -2.13, -2.82], ["Sb", -4.19, -0.02, 0.17], ["Sb", 4.2, 0.0, 0.2], ["As", -2.12, 2.07, 3.2], ["As", -2.13, -2.07, 3.21], ["As", 2.14, -2.08, 3.21], ["As", 2.16, 2.09, 3.21]], "0": [["Al", 2.1, 0.0, -1.53], ["Al", -2.1, -0.01, -1.54], ["Al", 0.01, 2.02, 1.76], ["Al", 0.0, -2.02, 1.76], ["Sb", -0.01, 4.1, 0.08], ["Sb", 0.01, -4.1, 0.08], ["As", 2.11, 2.09, -2.9], ["As", -2.11, 2.09, -2.9], ["As", 2.11, -2.09, -2.9], ["As", -2.11, -2.1, -2.9], ["Sb", 4.19, 0.0, 0.08], ["Sb", -4.19, -0.01, 0.06], ["As", -2.1, 2.09, 3.06], ["As", -2.11, -2.09, 3.07], ["As", 2.11, -2.09, 3.07], ["As", 2.12, 2.1, 3.07]], "-1": [["Al", 0.0, 2.05, 1.57], ["Al", -0.01, -2.05, 1.57], ["Al", -2.04, 0.0, -1.59], ["Al", 2.05, -0.01, -1.59], ["Sb", -0.01, 4.17, 0.01], ["Sb", 0.0, -4.18, 0.01], ["Sb", 4.18, 0.0, -0.02], ["Sb", -4.18, -0.01, -0.03], ["As", -2.09, 2.1, 2.95], ["As", 2.09, 2.1, 2.96], ["As", 2.09, -2.11, 2.96], ["As", -2.09, -2.11, 2.96], ["As", 2.1, 2.08, -2.97], ["As", -2.11, 2.08, -2.97], ["As", -2.11, -2.09, -2.97], ["As", 2.1, -2.1, -2.97]]}}}, "notes": {"on all the methods": ["Charges from +3 to −1 were calculated, in a supercell of 48 atoms whose images lie 11.1 Å apart. There, at one mean-value k-point, away from Γ, VASP relaxed 36 defect structures with PBEsol, and then, with r²SCAN+rVV10, the best at each charge that the defect held. A relaxation stops, often at its first step in the second functional, once it is predicted to gain under 4 meV more in the first or 8 meV in the second (16 after its first step), and that gain is counted. One that runs out of steps may have up to 50 meV left. The size correction (after Kumagai and Oba) uses a static permittivity of 11.1 to 11.2 by axis. Of the structures in PBEsol, 16 began from random distortions, at charges of +2, +1, 0 and −1. Where PBEsol left other forms near the best there, the lowest few were relaxed in r²SCAN+rVV10 too. That stage found no clearly lower state that is counted.", "With r²SCAN+rVV10, VASP also ran the states that are stable or nearly so in a larger supercell, of 96 atoms whose images lie 14.5 Å apart, but at a charge of +1, a carrier that was held in the first cell didn't stay localised there by our test, which can be too strict. So they all keep the first cell's energies, of which that state's is less sure than usual.", "Only the nearest neighbours are listed, so longer bonds may be left out.", "Every value leaves out spin–orbit coupling, which in r²SCAN+rVV10 narrows the host's gap by 0.17 eV (17%).", "The host was relaxed with its symmetry kept. On a coarser k-mesh that both codes took, VASP's gap with the supercell's PAW files differs from our DFT code's in HSE06 by +0.025 eV (+1.9%), and in DD-RSH-CAM by +0.101 eV (+7.2%). The conduction-band bottom is set by our DFT code's gap, so depths below it from VASP's cells would change by as much against VASP's own.", "DD-RSH-CAM's share of exact exchange comes from the electronic permittivity in r²SCAN, and wasn't made self-consistent. Fitted to the screening in the random-phase approximation on r²SCAN's bands, its inverse range is 1.17 Å⁻¹.", "The search can still miss a lower structure. In 91 settled defects of a random sample, twelve further random starting structures at each charge that they held lowered the least energy at some Fermi level by over 0.1 eV in 11, in r²SCAN's first supercell. The median of those falls was 0.4 eV (17% of the gap), and the largest 1.9 eV. Counting unstable charges too, 27 of 424 states fell by over 0.1 eV. This record's values include no such further random structures.", "These energies are the first supercell's alone, at one k-point. ", "To scale any error here, 0.1 eV is 7.5% of this crystal's gap in HSE06. The tests and other runs of ours that the methods' notes cite mostly used earlier builds of the programs."], "on r²SCAN+rVV10": ["Aligned by the mean electrostatic potential, HSE06's valence-band top lies 0.25 eV below r²SCAN+rVV10's, and its conduction-band bottom 0.06 eV above r²SCAN+rVV10's, whose gap is 1.02 eV with the supercell's settings. Unless it is said below, a deep level stays put while those edges move, so its depth changes by that edge's shift.", "At a charge of −1, it has 4 Al at 2.59 Å, where Sb had 4 Al at 2.63 Å. At a charge of 0, with one unpaired electron and 37% of the atoms' spin on one Sn, it has 4 Al at 2.60 to 2.68 Å, where Sb had 4 Al at 2.63 Å. At a charge of +1, it has 4 Al at 2.61 to 2.80 Å, where Sb had 4 Al at 2.63 Å.", "These energies put the crystal 37 meV per atom above its competing phases of other formulas, so it is taken as level with them, which narrows the chemical potentials' range or fixes them.", "At a charge of 0 the defect can capture an electron from the conduction-band bottom, which frees 0.70 eV. The atoms then move, by 2.0 amu^½ Å in mass-weighted distance, and give 0.24 eV to phonons, so the emission peaks at 0.46 eV. Of that relaxation, 0.04 eV is the correction for the cell's size, mostly for the ions' polarisation beyond it. The motion and its forces are only those within the cell. By the forces that set off that motion, the phonons' mean energy is 36 meV, and so the Huang–Rhys factor is 6.7. That makes the band 0.22 eV wide at half its height in the cold, and 0.28 eV at 300 K. The two states' parabolas cross 0.22 eV up, which is the classical barrier to capture without light. Any error in HSE06's gap passes into these energies. Stiff modes rule the phonons' mean energy, so the Huang–Rhys factor is a lower bound. In our tests of an earlier version of this method in GaN, emission peaks were 0.15 to 0.9 eV too low, or 4 to 26% of its gap. This capture's relaxation rests on one k-point in the first supercell, and has no usable check on more. ", "The spin isn't settled, since with two unpaired electrons the charge of +1 lies only about 0.02 eV higher than with none.", "At a charge of +3 and +2, where it isn't stable, the last carriers may be the band's own, which only so small a cell holds near the defect. The level (+1/0) lies inside r²SCAN's own valence band, and would leave the gap if it moved with that edge to HSE06's.", "The chemical potentials rest on energies at 0 K in r²SCAN+rVV10, by our DFT code, of the elements, the host and any competing phases, each relaxed within its symmetry and searched for lower magnetic states in small cells. Those phases were picked from lists of known and predicted crystals by earlier calculations and learned potentials' estimates, so one may have been missed. Unmeasured cells that seem to be only the host with a little of the guest weren't counted."], "on HSE06": ["Our DFT code then relaxed the perfect cell and seven of the defect's structures in HSE06, on the same lattice but without dispersion forces. The perfect cell's atoms moved by up to 0.01 Å, which gained 0.01 eV, and the defect's structures were given the same moves beforehand. The valence-band top and the gap of 1.34 eV are HSE06's by our DFT code for the crystal's own cell, whose atoms were relaxed likewise, but on a k-mesh and with its symmetry kept. That widened the gap by 0.01 eV.", "At each structure's end our DFT code searched for a lower electronic state, with the net spin free. The atoms were held in that search, so it can miss a state that is lower only once they have moved. For the states that count it found none more than 0.03 eV lower.", "As the Fermi level rises through the gap, the defect's charge goes from +1 to 0, then −1. (+1/0) lies 0.08 eV above the valence-band top and 1.27 eV below the conduction-band bottom. (0/−1) lies 0.53 eV above the valence-band top and 0.82 eV below the conduction-band bottom.", "Counting from the valence-band top, the study from r²SCAN+rVV10's energies, in HSE06's gap of 1.33 eV on r²SCAN's structure, has (+1/0) at 0.12 eV; (0/−1) at 0.63 eV.", "At a charge of −1, it has 4 Al at 2.58 Å, where Sb had 4 Al at 2.62 Å. At a charge of 0, with one unpaired electron and 30% of the atoms' spin on one Sn, it has 4 Al at 2.60 to 2.69 Å, where Sb had 4 Al at 2.62 Å. At a charge of +1, it has 4 Al at 2.62 to 2.83 Å, where Sb had 4 Al at 2.62 Å.", "The defect's own relaxation in HSE06 gained 0.03 eV at +3, 0.02 eV at +2, 0.01 eV at +1, 0.04 eV at 0 and 0.00 eV at −1.", "At a charge of 0 the defect can capture an electron from the conduction-band bottom, which frees 0.82 eV. The atoms then move, by 2.3 amu^½ Å in mass-weighted distance, and give 0.26 eV to phonons, so the emission peaks at 0.55 eV. Of that relaxation, 0.04 eV is the correction for the cell's size, mostly for the ions' polarisation beyond it. The motion and its forces are only those within the cell. By the forces that set off that motion, the phonons' mean energy is 35 meV, and so the Huang–Rhys factor is 7.6. That makes the band 0.23 eV wide at half its height in the cold, and 0.29 eV at 300 K. The two states' parabolas cross 0.29 eV up, which is the classical barrier to capture without light. Any error in HSE06's gap passes into these energies. Stiff modes rule the phonons' mean energy, so the Huang–Rhys factor is a lower bound. This hybrid's light, as it's calculated here, wasn't checked against measurement. This capture's relaxation rests on one k-point in the first supercell, and has no usable check on more. ", "The level (+1/0) lies so near the valence-band top that the charge +1 may not be stable."], "on DD-RSH-CAM": ["Our DFT code then relaxed the perfect cell and seven of the defect's structures in DD-RSH-CAM, on the same lattice but without dispersion forces. The perfect cell's atoms moved by up to 0.01 Å, which gained 0.00 eV, and the defect's structures were given the same moves beforehand. The valence-band top and the gap of 1.42 eV are DD-RSH-CAM's by our DFT code for the crystal's own cell, whose atoms were relaxed likewise, but on a k-mesh and with its symmetry kept. That widened the gap by 0.01 eV. DD-RSH-CAM's share of exact exchange falls from 100% at short range to 11% at long range, which is the inverse of the crystal's electronic permittivity, and is half way between at 0.4 Å.", "At each structure's end our DFT code searched for a lower electronic state, with the net spin free. The atoms were held in that search, so it can miss a state that is lower only once they have moved. For the states that count it found none more than 0.03 eV lower.", "As the Fermi level rises through the gap, the defect's charge goes from +1 to 0, then −1. (+1/0) lies 0.15 eV above the valence-band top and 1.28 eV below the conduction-band bottom. (0/−1) lies 0.59 eV above the valence-band top and 0.83 eV below the conduction-band bottom.", "Counting from the valence-band top, the study from r²SCAN+rVV10's energies, in HSE06's gap of 1.3 eV, has (+1/0) at 0.12 eV; (0/−1) at 0.63 eV. That puts (+1/0) 1.21 eV and (0/−1) 0.70 eV below HSE06's conduction-band bottom.", "At a charge of −1, it has 4 Al at 2.58 Å, where Sb had 4 Al at 2.62 Å. At a charge of 0, with one unpaired electron and 30% of the atoms' spin on one Sn, it has 4 Al at 2.61 to 2.69 Å, where Sb had 4 Al at 2.62 Å. At a charge of +1, it has 4 Al at 2.62 to 2.83 Å, where Sb had 4 Al at 2.62 Å.", "The defect's own relaxation in DD-RSH-CAM gained 0.02 eV at +3, 0.02 eV at +2, 0.01 eV at +1, 0.04 eV at 0 and 0.00 eV at −1.", "At a charge of 0 the defect can capture an electron from the conduction-band bottom, which frees 0.83 eV. The atoms then move, by 2.4 amu^½ Å in mass-weighted distance, and give 0.26 eV to phonons, so the emission peaks at 0.57 eV. Of that relaxation, 0.04 eV is the correction for the cell's size, mostly for the ions' polarisation beyond it. The motion and its forces are only those within the cell. By the forces that set off that motion, the phonons' mean energy is 35 meV, and so the Huang–Rhys factor is 7.4. That makes the band 0.22 eV wide at half its height in the cold, and 0.29 eV at 300 K. The two states' parabolas cross 0.32 eV up, which is the classical barrier to capture without light. Any error in DD-RSH-CAM's gap passes into these energies. Stiff modes rule the phonons' mean energy, so the Huang–Rhys factor is a lower bound. This hybrid's light, as it's calculated here, wasn't checked against measurement. This capture's relaxation rests on one k-point in the first supercell, and has no usable check on more. "]}, "run_times": ["HSE06 single point, with a search for lower states, in our DFT code, 2 runs (48 atoms): 48 to 80 s each on 8 vCPUs (AMD EPYC).", "HSE06 relaxation, with a search for lower states, in our DFT code, 8 runs (48 atoms): 55 to 1,027 s each on 8 vCPUs (AMD EPYC, Intel Xeon).", "HSE06 band edges of the host in our DFT code (4 atoms): 5 s on 16 vCPUs (AMD EPYC).", "HSE06 relaxation of the host's own cell in our DFT code (4 atoms): 9 s on 8 vCPUs (AMD EPYC).", "HSE06 band edges of the host in our DFT code (4 atoms): 7 s on 8 vCPUs (AMD EPYC).", "DD-RSH-CAM single point, with a search for lower states, in our DFT code, 2 runs (48 atoms): 63 to 116 s each on 8 vCPUs (AMD EPYC).", "DD-RSH-CAM relaxation, with a search for lower states, in our DFT code, 8 runs (48 atoms): 111 to 1,302 s each on 8 vCPUs (AMD EPYC, Intel Xeon).", "DD-RSH-CAM band edges of the host in our DFT code (4 atoms): 6 s on 16 vCPUs (AMD EPYC).", "DD-RSH-CAM relaxation of the host's own cell in our DFT code (4 atoms): 16 s on 8 vCPUs (Intel Xeon).", "DD-RSH-CAM band edges of the host in our DFT code (4 atoms): 11 s on 8 vCPUs (AMD EPYC).", "HSE06 single point of a reference in our DFT code, 2 runs (2 atoms): 12 to 18 s each on 8 vCPUs (AMD EPYC).", "r²SCAN+rVV10 single point, with a search for lower states, in our DFT code, 4 runs (48 atoms): 30 to 69 s each on 8 vCPUs (AMD EPYC).", "r²SCAN+rVV10 single point of a reference in our DFT code, 2 runs (2 atoms): 8 to 18 s each on 8 vCPUs (AMD EPYC, Intel Xeon).", "G₀W₀ of the host in our DFT code (4 atoms): 9 s on 16 vCPUs (AMD EPYC).", "G₀W₀ of a doped supercell in our DFT code, 2 runs (48 atoms): 55 to 69 s each on 16 vCPUs (Intel Xeon)."]}